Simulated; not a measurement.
{"formula": "Hf2O(PO4)2", "space_group": "Cmce", "property": "large polarons", "method": {"name": "r²SCAN, by Fröhlich's model and Feynman's solution of it, from the band masses, the Born charges and the vibrations at Γ", "program": "dft", "known_error": "In our tests on six simple semiconductors and halides, the electrons' coupling lay within 20% of the value that follows from measurements in five (listed by Devreese, arXiv:cond-mat/0004497) and was half of it in CuCl (whose measured phonon we took from memory), and holes, edges of d or f bands and compounds of Pb, Bi or Po weren't tested."}, "notes": ["Spin–orbit coupling is left out. Where an edge is made of the levels of Hf, other than s levels, it can change that carrier's mass severalfold, and the other values change with the mass.", "Masses are in electron masses, at the polar phonons' energy from each band edge, and α is the Fröhlich coupling. The model leaves out short-range forces, which can trap a carrier whatever its α.", "Here k is in the reciprocal vectors of the cell that is given.", "The remaining notes are on the crystal's structure and ground state.", "The gap in r²SCAN is typically 20 to 30% too narrow, by our tests."], "caution": "Some of these results are doubtful; see the notes after them.", "values": {"electron_frohlich_coupling": 4.68, "electron_polaron_binding_meV": 370, "electron_polaron_mass_m_e": null, "hole_frohlich_coupling": 6.09, "hole_polaron_binding_meV": null, "hole_polaron_mass_m_e": null, "mean_longitudinal_polar_phonon_meV": 73}, "structure": {"cell": {"a": 6.61, "b": 8.661, "c": 11.864}, "sites": [["Hf", "8f", 0, 0.2059, 0.0621], ["P", "8f", 0, 0.1066, 0.3527], ["O", "4a", 0, 0, 0], ["O", "8f", 0, 0.0639, 0.6229], ["O", "8f", 0, 0.1383, 0.228], ["O", "16g", 0.1761, 0.1913, 0.415]], "relaxed_in": "r²SCAN", "starting_structure": "a calculated one from the Materials Cloud three-dimensional crystals database, as copied in the data set Massive Atomic Diversity"}, "ground_state": {"method": "r²SCAN", "program": "dft", "energy_above_hull_meV_per_atom": 5, "magnetic_order": "none"}, "notes_on_the_results": {"notes": ["ε∞ is 3.17 and ε₀ is 9.93, and 1/ε∞ − 1/ε₀, as a mean over directions, is 0.215. The longitudinal polar modes that screen most lie between 38 and 157 meV. One mean stands for them only roughly.", "Electrons, at the zone-boundary point k = (0.5, 0.5, 0.5): the conductivity mass is 1.7, and α uses ⟨√m⟩² = 2.4, over 2 bands. Summed over the polar modes, α is 4.68, and with a mean phonon of 74 meV the length √(ħ/2mω) is 4.7 Å. The polaron is bound by 370 meV, and its mass is 16. With the band's anisotropy, the coupling is taken to add to the polaron's mass as α = 6.48 would in a round band. The bands' mixing, which is left out, would make the polaron heavier. By direction and band, the masses run from about 0.78 to 55 or more, so one mass stands for them only roughly. The polaron's mass counts as no value, since at so strong a coupling it rises steeply with any error in α, and the carrier may trap itself.", "Holes, at the zone-boundary point k = (0, 0, 0.5): the conductivity mass is 3.0, and α uses ⟨√m⟩² = 4.0, over 2 bands. Summed over the polar modes, α is 6.09, and with a mean phonon of 74 meV the length √(ħ/2mω) is 3.6 Å. The polaron is bound by 505 meV, and its mass is 86. With the band's anisotropy, the coupling is taken to add to the polaron's mass as α = 7.87 would in a round band. The bands' mixing, which is left out, would make the polaron heavier. By direction and band, the masses run from about 1.7 to 40 or more, so one mass stands for them only roughly. The polaron's binding and mass count as no value, since so strongly coupled a carrier may well trap itself and hop, which a large polaron's model doesn't describe.", "The remaining notes are on the crystal's structure and ground state.", "The crystal lies 5 meV per atom above another structure of this formula, one from the Materials Project in space group C2/m."]}, "run_times": {"this_property": ["r²SCAN DFPT Γ-point phonons, permittivity and Born charges with their ground state (26 atoms, 30 k-points, further k-points of its own for the field's response): 81 s on 16 vCPUs (AMD EPYC).", "r²SCAN single point with band energies, 2 runs (26 atoms, 30 k-points): 12 s (bands at 91 k-points) and 15 s (bands at 56 k-points) on 16 vCPUs (AMD EPYC).", "r²SCAN single point with band energies, 3 runs (26 atoms, 30 k-points): from 14 s (bands at 1 k-point) to 19 s (bands at 15 k-points) on 4 vCPUs (AMD EPYC), summing to 49 s.", "Together these used 32 vCPU-minutes."]}}